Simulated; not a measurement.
{"formula": "Mg3Ga2Al3", "space_group": "P6_3/mmc", "property": "relaxed structure and formation energy", "method": {"name": "r²SCAN", "program": "dft", "known_error": "On alloys and other crystals with few anions or none in our tests, it missed measured formation enthalpies by 0.05 eV per atom and volumes by 1.5% on average. Its competing phases and elements may have used any of our builds. Put on one zero, their energies agreed within 0.13 meV per atom in nine of ten, but about one magnetic run in fifty ended in another state."}, "notes": ["A learned potential took the relaxation's first steps, and DFT finished it. No distortion of lower symmetry was looked for, except any that an order of spins or orbitals brings, so the crystal may be unstable against one.", "The hull is built from a list of measured and predicted phases of these elements, in the same method. Most of those were relaxed by a learned potential and then loosely by DFT, which in a few left the potential's cell as it was.", "The states at the Fermi level are averaged over about 0.1 eV.", "A label such as Mg1 counts that element's sites, in the structure's order.", "The formation energy is relative to hcp Mg, α-Ga and fcc Al.", "Our list of phases has no other structure of this formula, so none was compared."], "values": {"formation_energy_eV_per_atom": -0.022, "energy_above_hull_meV_per_atom": 81, "cohesive_energy_eV_per_atom": 2.72, "band_gap_eV": 0.0, "states_at_fermi_level_per_eV_per_atom": 0.23, "unenhanced_sommerfeld_coefficient_mJ_per_K2_per_mol_of_atoms": 0.55, "density_g_per_cm3": 3.16, "volume_Å3_per_atom": 19.28, "magnetic_order": "none", "dimensions_of_bonding": 3, "is_polar": false, "nearest_neighbours_Å": {"Al–Al": 2.61, "Mg–Ga": 2.64}, "neighbours": {"Mg1": "6 Ga at 3.23 Å, 6 Mg at 3.48 Å and 6 Al at 3.48 Å", "Mg2": "4 Ga (1 at 2.64 and 3 at 3.14 Å), 4 Mg (1 at 3.01 and 3 at 3.48 Å) and 6 Al at 3.06 Å", "Ga": "7 Mg (1 at 2.64, 3 at 3.14 and 3 at 3.23 Å) and 3 Al at 2.65 Å", "Al": "4 Al (2 at 2.61 and 2 at 2.72 Å), 2 Ga at 2.65 Å and 6 Mg (4 at 3.06 and 2 at 3.48 Å) [icosahedron]"}, "shortest_distances_of_other_pairs_Å": {"Ga–Ga": 3.67}, "lowest_mixture_of_other_formulas": [{"formula": "Mg2Ga", "space_group": "P-62c", "share_of_atoms": 0.375, "formation_energy_eV_per_atom": -0.154, "structure_is_from": "the Materials Project"}, {"formula": "MgGaAl", "space_group": "Pnma", "share_of_atoms": 0.375, "formation_energy_eV_per_atom": -0.119, "structure_is_from": "Alexandria"}, {"formula": "Al", "share_of_atoms": 0.25}], "energy_above_that_mixture_meV_per_atom": 81}, "structure": {"cell": {"a": 5.324, "c": 12.564}, "sites": [["Mg", "2a", 0, 0, 0], ["Mg", "4f", "1/3", "2/3", 0.1302], ["Ga", "4f", "1/3", "2/3", 0.58], ["Al", "6h", 0.8368, 0.6736, 0.25]], "relaxed_in": "r²SCAN", "before_relaxation": {"source": "a guess, made by putting other elements into another crystal's structure, and relaxing or resizing it with learned potentials", "space_group": "P6_3/mmc", "cell": {"a": 5.288, "c": 12.652}, "sites": [["Mg", "2a", 0, 0, 0], ["Mg", "4f", "1/3", "2/3", 0.13], ["Ga", "4f", "1/3", "2/3", 0.5801], ["Al", "6h", 0.8369, 0.6738, 0.25]]}}, "notes_on_the_results": {"notes": ["The relaxed crystal is itself among the listed phases, one built by analogy with a form of Ba₃Ga₂Al₃.", "No moments survive from a start with parallel spins."]}, "run_times": {"relaxation_and_ground_state": ["The learned potential PET-MAD, first guess at the structure, which DFT may not use (16 atoms): 12 s on 4 vCPUs (AMD EPYC).", "r²SCAN single point, 3 runs (16 atoms): from 9 s (147 k-points, light settings) to 16 s (50 k-points, spin-polarised) on 4 vCPUs (AMD EPYC), summing to 40 s.", "r²SCAN relaxation, 2 runs (16 atoms): 8 s (147 k-points, 6 steps) and 10 s (400 k-points, 3 steps) on 16 vCPUs (AMD EPYC).", "r²SCAN single point with band energies (16 atoms, 256 k-points, bands at 92 k-points): 11 s on 16 vCPUs (AMD EPYC).", "Together these used 11 vCPU-minutes."]}}